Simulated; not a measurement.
{"formula": "C34H18O2", "space_group": "C2", "property": "relaxed structure and formation energy", "method": {"name": "r²SCAN+rVV10", "program": "dft", "known_error": "On molecular and organic crystals with hydrogen in our tests, none with a Hubbard U, it put 14 formation energies 0.1 eV per atom below their measured enthalpies, and made volumes 5% too small, on average. Its competing phases and elements may have used any of our builds. Put on one zero, their energies agreed within 0.13 meV per atom in nine of ten, but about one magnetic run in fifty ended in another state."}, "notes": ["The hull is built from a list of measured and predicted phases of these elements, in the same method. Most of those were relaxed by a learned potential and then loosely by DFT, which in a few left the potential's cell as it was.", "The formation energy leaves out zero-point energy, which matters with so much hydrogen.", "The cohesive energy is relative to free atoms, and not to free molecules.", "An organic compound can lie far above the hull and still keep, since its bonds change only over high barriers.", "The groups are judged by their atoms' distances, and leave out bonds to metals.", "A label such as C1 counts that element's sites, in the structure's order.", "The formation energy is relative to graphite, H₂ molecules and O₂ molecules.", "Our list of phases has no other structure of this formula, so none was compared."], "caution": "Some of these results are doubtful; see the notes after them.", "values": {"formation_energy_eV_per_atom": -0.009, "energy_above_hull_meV_per_atom": 194, "cohesive_energy_eV_per_atom": 5.75, "band_gap_eV": 1.83, "gap_is_direct": false, "least_direct_gap_eV": 1.96, "density_g_per_cm3": 1.44, "volume_Å3_per_atom": 9.8, "magnetic_order": "none", "covalent_groups_of_non_metals_per_formula_unit": {"C34H18O2": 1}, "dimensions_of_bonding": 0, "is_polar": true, "nearest_neighbours_Å": {"C–H": 1.08, "C–O": 1.22, "C–C": 1.37}, "neighbours": {"C1, C3, C5, C6, C7, C10, C14, C16 and C17": "1 H at 1.08 to 1.09 Å and 2 C at 1.37 to 1.41 Å (C–C–C 118 to 122°)", "C2, C4, C8, C11, C12, C13 and C15": "3 C at 1.38 to 1.49 Å", "C9": "1 O at 1.22 Å and 2 C at 1.49 Å", "H1, H2, H3, H4, H5, H6, H7, H8 and H9": "1 C at 1.08 to 1.09 Å", "O": "1 C at 1.22 Å"}, "lowest_mixture_of_other_formulas": [{"formula": "C", "share_of_atoms": 0.565}, {"formula": "CH4", "space_group": "I-43m", "share_of_atoms": 0.324, "formation_energy_eV_per_atom": -0.258, "structure_is_from": "the Materials Project"}, {"formula": "H2O", "space_group": "R-3", "share_of_atoms": 0.111, "formation_energy_eV_per_atom": -1.067, "structure_is_from": "the Materials Project"}], "energy_above_that_mixture_meV_per_atom": 194}, "measured": ["Measured at an unlisted temperature: a = 13.707 Å, b = 6.347 Å, c = 13.269 Å and β = 103.47° (Sbargoud et al., Chem. Sci., 2015; COD 1518906). The relaxed volume is 5.7% smaller. In the measured cell, the relaxed fractional coordinates put every atom but H within 0.08 Å of its measured place, and every H within 0.24 Å. A measured place of H is often rough, above all where it was found with X-rays, which hardly see H and put it too near the atom that it is bonded to.", "Measured: volume 10.39 Å³/atom (296 K, diffraction)."], "structure": {"cell": {"a": 13.468, "b": 6.372, "c": 12.624, "beta": 102.21}, "sites": [["C", "4c", 0.0208, 0, 0.1346], ["C", "4c", 0.0533, 0.3143, 0.031], ["C", "4c", 0.0534, 0.838, 0.2058], ["C", "4c", 0.0885, 0.1499, 0.1067], ["C", "4c", 0.1119, 0.0588, 0.6084], ["C", "4c", 0.1201, 0.4694, 0.0156], ["C", "4c", 0.1465, 0.8776, 0.5649], ["C", "4c", 0.1574, 0.8187, 0.2486], ["C", "4c", 0.1695, 0.3944, 0.7219], ["C", "4c", 0.1774, 0.4729, 0.3602], ["C", "4c", 0.1836, 0.1943, 0.6656], ["C", "4c", 0.1943, 0.1388, 0.1572], ["C", "4c", 0.2121, 0.6517, 0.3177], ["C", "4c", 0.2225, 0.465, 0.0711], ["C", "4c", 0.2266, 0.9646, 0.225], ["C", "4c", 0.2402, 0.8015, 0.8613], ["C", "4c", 0.2499, 0.3363, 0.4196], ["H", "4c", 0.0004, 0.7252, 0.2264], ["H", "4c", 0.0593, 0.015, 0.9015], ["H", "4c", 0.0315, 0.092, 0.5987], ["H", "4c", 0.0935, 0.5952, 0.9589], ["H", "4c", 0.0928, 0.7665, 0.5195], ["H", "4c", 0.0969, 0.4368, 0.3464], ["H", "4c", 0.1616, 0.7966, 0.8189], ["H", "4c", 0.2249, 0.1937, 0.4527], ["H", "4c", 0.2282, 0.0934, 0.941], ["O", "4c", 0.0882, 0.477, 0.7242]], "relaxed_in": "r²SCAN+rVV10", "before_relaxation": {"source": "a measured one from the Crystallography Open Database", "space_group": "C2", "cell": {"a": 13.707, "b": 6.347, "c": 13.269, "beta": 103.47}, "sites": [["C", "4c", 0.0218, 0, 0.1322], ["C", "4c", 0.0536, 0.3123, 0.0305], ["C", "4c", 0.054, 0.8424, 0.2018], ["C", "4c", 0.0878, 0.1507, 0.105], ["C", "4c", 0.1147, 0.0731, 0.6078], ["C", "4c", 0.1191, 0.4641, 0.0144], ["C", "4c", 0.1486, 0.8948, 0.5651], ["C", "4c", 0.1571, 0.8247, 0.2458], ["C", "4c", 0.1722, 0.403, 0.7227], ["C", "4c", 0.1786, 0.4832, 0.3576], ["C", "4c", 0.1858, 0.2054, 0.6662], ["C", "4c", 0.1924, 0.142, 0.1555], ["C", "4c", 0.212, 0.6603, 0.3156], ["C", "4c", 0.2208, 0.4616, 0.0693], ["C", "4c", 0.224, 0.9702, 0.2228], ["C", "4c", 0.2431, 0.8036, 0.8633], ["C", "4c", 0.25, 0.3519, 0.4183], ["H", "4c", 0.0087, 0.7486, 0.2196], ["H", "4c", 0.0463, 0.0093, 0.8987], ["H", "4c", 0.0466, 0.1019, 0.5973], ["H", "4c", 0.0965, 0.5707, 0.9666], ["H", "4c", 0.1024, 0.8035, 0.5248], ["H", "4c", 0.1106, 0.4525, 0.3457], ["H", "4c", 0.1756, 0.8017, 0.8293], ["H", "4c", 0.2291, 0.2329, 0.4484], ["H", "4c", 0.2366, 0.0695, 0.9409], ["O", "4c", 0.0929, 0.4862, 0.7242]]}}, "notes_on_the_results": {"notes": ["DFT reaches this structure both by itself and after a learned potential has taken the relaxation's first steps. No distortion of lower symmetry was looked for, except any that an order of spins or orbitals brings, so the crystal may be unstable against one.", "Its volume ends 6% smaller than in the measured structure from which it began. The calculation leaves out thermal and zero-point expansion.", "The strongest bonds, judged by their lengths, form separate C₃₄H₁₈O₂ groups, and the shortest contact between those is H–O at 2.15 Å. Between atoms other than H it is C–O at 3.23 Å.", "No moments survive from a start with parallel spins.", "The band gap is indirect, from the zone-boundary point k = (1, 0, −0.5) to a point near k = (0.92, 0.4, −0.54). The least direct gap lies at the zone-boundary point k = (0, 0, 0.5). Here k is in the reciprocal axes of the conventional cell.", "In our tests on crystals of molecules, so narrow a gap in r²SCAN+rVV10 was typically 25 to 40% narrower than HSE06's, which may itself be too narrow."]}, "run_times": {"relaxation_and_ground_state": ["The learned potential PET-MAD, first guess at the structure, which DFT may not use (54 atoms): 37 s on 4 vCPUs (AMD EPYC).", "r²SCAN+rVV10 single point, 2 runs (54 atoms, 24 k-points, spin-polarised): 14 to 18 s each on 16 vCPUs (AMD EPYC).", "r²SCAN+rVV10 relaxation, 5 runs (54 atoms): from 10 s (24 k-points, 2 steps) to 31 s (24 k-points, 13 steps) on 16 vCPUs (AMD EPYC), summing to 84 s.", "r²SCAN+rVV10 single point with band energies, 3 runs (54 atoms, 24 k-points): from 15 s (bands at 15 k-points) to 27 s (bands at 62 k-points) on 16 vCPUs (AMD EPYC), summing to 65 s.", "Together these used 51 vCPU-minutes."]}}